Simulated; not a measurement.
{"material": "amorphous Fe₅₇B₂₃Ta₂₀", "nominal_atomic_percent": {"B": 23.0, "Fe": 57.0, "Ta": 20.0}, "how_its_cells_were_made": "The learned potential PET-OMat-S 1.0 cooled 4 melts of about 100 atoms (starting temperature 3700 to 4000 K) at 100 to 110 K/ps, with its pressure corrected to DFT's, to 45% of their starting temperature, and then to 300 K in a few ps. VASP, in r²SCAN at one k-point, with collinear spin from a ferromagnetic start, then relaxed each glass's atoms and volume at 0 K. So fast a quench leaves more disorder than a real glass has, and the composition may really crystallise or unmix.", "cell": "Number 4 of 4. One cell's values scatter about the glass's.", "atoms_in_the_cell": {"B": 24, "Fe": 58, "Ta": 20}, "structure": {"method": "A learned potential's quench, relaxed in r²SCAN by VASP.", "cubic_cell_side_angstrom": 10.562, "positions_angstrom": {"B": [[4.82, 0.01, 5.58], [5.71, 2.43, 7.16], [0.47, 5.01, 10.5], [9.42, 0.29, 6.41], [1.9, 0.12, 6.93], [8.75, 8.03, 5.0], [9.09, 7.42, 0.96], [8.74, 10.19, 10.06], [1.34, 1.7, 7.48], [7.53, 4.71, 2.94], [3.05, 5.2, 8.15], [2.96, 8.29, 5.37], [2.16, 1.73, 4.28], [9.13, 4.08, 3.7], [7.13, 9.31, 7.68], [1.05, 5.32, 5.86], [4.38, 10.24, 8.82], [5.6, 7.55, 2.34], [9.92, 0.87, 10.21], [3.77, 6.74, 5.44], [3.15, 4.11, 1.41], [7.85, 6.35, 0.24], [5.59, 10.11, 4.17], [4.15, 2.81, 1.88]], "Fe": [[0.88, 2.14, 9.56], [0.47, 2.81, 3.49], [3.95, 0.09, 0.31], [1.8, 8.71, 2.58], [2.65, 3.16, 8.27], [3.05, 4.83, 6.14], [3.5, 9.63, 6.97], [5.8, 3.39, 2.96], [7.35, 10.17, 5.66], [9.2, 9.92, 4.2], [5.28, 9.66, 2.11], [4.45, 1.39, 3.52], [10.4, 7.45, 8.05], [5.78, 1.87, 1.0], [7.52, 8.79, 1.41], [8.24, 2.84, 2.24], [7.37, 6.58, 2.2], [5.02, 6.11, 6.97], [6.9, 8.39, 3.84], [5.99, 7.35, 0.28], [9.1, 5.48, 9.46], [3.05, 2.34, 0.1], [0.37, 5.12, 3.91], [8.98, 8.88, 6.84], [2.76, 8.88, 9.22], [4.68, 5.67, 1.77], [9.68, 4.2, 5.8], [10.18, 1.51, 1.66], [3.02, 10.17, 4.38], [4.86, 4.08, 8.07], [1.86, 6.74, 4.53], [4.75, 1.81, 9.03], [0.71, 0.96, 5.63], [3.83, 7.55, 3.44], [2.45, 4.68, 10.11], [6.14, 1.61, 5.1], [2.65, 0.69, 8.75], [5.07, 8.44, 5.61], [0.7, 0.18, 3.32], [1.09, 3.45, 1.3], [4.01, 6.37, 9.54], [8.04, 1.35, 0.39], [4.92, 3.98, 0.02], [7.19, 7.41, 6.45], [9.84, 2.33, 7.65], [8.37, 6.05, 4.37], [8.29, 0.39, 8.23], [1.28, 3.21, 5.84], [9.78, 9.5, 1.09], [7.37, 3.71, 4.72], [7.15, 4.42, 0.73], [10.08, 6.64, 5.94], [9.55, 3.26, 10.35], [2.43, 1.54, 2.25], [7.72, 2.17, 6.68], [5.2, 3.78, 5.56], [6.56, 5.73, 9.19], [5.79, 0.36, 7.42]], "Ta": [[1.46, 10.45, 0.56], [5.31, 8.16, 8.39], [7.24, 0.54, 2.83], [0.63, 4.83, 8.13], [7.48, 4.91, 6.92], [5.73, 5.94, 4.33], [7.14, 2.85, 9.15], [0.2, 10.07, 8.45], [8.31, 8.11, 9.31], [3.59, 8.13, 0.89], [3.09, 3.9, 3.73], [6.36, 10.22, 10.05], [2.28, 7.18, 7.33], [0.71, 9.01, 5.6], [0.7, 7.39, 10.43], [9.56, 5.22, 1.68], [9.11, 1.85, 4.65], [1.91, 5.95, 1.94], [3.5, 1.83, 6.22], [10.1, 7.68, 3.08]]}}, "density": {"method": "The volume that VASP's r²SCAN gave after the learned potential's quench.", "known_error": "Against 31 measured amorphous metals it was 3% high on average, and its root-mean-square error in a change was 9%.", "g_per_cm3": 10.0}}